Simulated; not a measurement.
{"formula": "ScCoNiAl", "space_group": "F-43m", "property": "Bader charges", "method": {"name": "r²SCAN, with Bader's analysis of the density", "program": "our DFT code", "known_error": "In our tests on over 100 crystals, our DFT code's and VASP's mean charges of an element differed by 0.01 e in the median, and by about 0.3 e at most, in perchlorates, where our DFT code's match a calculation with all the electrons."}, "notes": ["A Bader charge is not an oxidation state: in a salt it's usually smaller, and in an alloy it also counts how the atoms share the space.", "Our own script averages the atoms' charges, and gives any maximum of the density on a bond between two like atoms of a non-metal or metalloid to those atoms.", "Electrons between the atoms, as in an electride, count as an atom's unless the density has a maximum there.", "The remaining notes are on the crystal's structure and ground state.", "r²SCAN can give a metal moments that are too large, or that the real one lacks, and can choose the wrong order."], "caution": "The crystal's structure or ground state is in some doubt; see the notes after the results.", "structure": {"cell": {"a": 6.014}, "sites": [["Sc", "4a", 0, 0, 0], ["Co", "4c", 0.25, 0.25, 0.25], ["Ni", "4d", 0.75, 0.75, 0.75], ["Al", "4b", 0.5, 0.5, 0.5]], "relaxed_in": "r²SCAN", "starting_structure": "a calculated one from the Open Quantum Materials Database"}, "values": {"mean_charges_e": {"Sc": 1.48, "Co": -1.25, "Ni": -1.47, "Al": 1.24}, "mean_basin_volumes_Å3": {"Sc": 9.7, "Co": 17.6, "Ni": 18.0, "Al": 9.1}}, "ground_state": {"method": "r²SCAN", "program": "our DFT code", "energy_above_hull_meV_per_atom": 0, "magnetic_order": "antiferromagnetic", "kind_of_order_is_decided_in_this_method": false}, "repeats": [{"of": "Bader's analysis", "report": ["The program critic2 divided VASP's r²SCAN density of our DFT code's structure among the atoms by Bader's method.", "Bader charges, in e, as each element's mean: Sc +1.47, Co −1.23, Ni −1.47 and Al +1.23."]}], "notes_on_the_results": {"notes": ["The remaining notes are on the crystal's structure and ground state.", "The magnetic order is undecided, since the lowest states are too close to rank with confidence."]}, "run_times": {"this_property": ["Our DFT code, r²SCAN single point with Bader charges (8 atoms, 2,048 k-points, spin-polarised): 77 s on 16 vCPUs (AMD EPYC)."]}}